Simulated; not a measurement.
{"formula": "La6WO12", "space_group": "R-3", "property": "phonon spectrum", "method": {"name": "harmonic phonons by finite displacements in r²SCAN", "program": "The DFT code for the forces and phonopy 4.13 for the interpolation, with our own scripts for the force constants and sums", "known_error": "In our tests of r²SCAN on insulators without moments, the highest optical frequency at Γ, without any longitudinal shift, was typically 1.3% from the measured one (91 crystals) and the entropy at 298 K 1.2% (62), with nine in ten within about 6 and 4%, but one soft polar mode was 30% too low."}, "notes": ["The force constants are from frozen waves at 4 distinct wavevectors, on a superlattice that is at least 13 Å across.", "The LO–TO splitting is from Born charges and ε∞ found by perturbation theory with r²SCAN.", "The sums over the modes are given whether or not the crystal survives to each temperature, and leave out anharmonicity and thermal expansion.", "An instability between the calculated wavevectors could be missed, as could a weak one to a uniform strain.", "The Debye temperature is that of a Debye spectrum with the same mean frequency, and can lie far from the usual one, which rests on the sound waves.", "The dispersion's lines are in the reciprocal axes of the conventional cell, and run from Γ up to the wave that doubles the primitive cell. A point with * is interpolated, which is least sure for the lowest branches, and can make a real mode imaginary. At ζ = 0 the longitudinal modes have their shift for that direction.", "Wavevectors q are in the reciprocal axes of the conventional cell. After ≡ comes the shortest equivalent one.", "The values leave out spin–orbit coupling.", "The remaining notes are on the crystal's structure and ground state.", "In a wide-gap oxide of Ti, V, Nb, Ta, Mo or W, the gap in r²SCAN is typically 0 to 15% below the measured edge of absorption, by our tests."], "values": {"has_imaginary_modes": false, "highest_frequency_cm-1": 761, "optical_frequencies_at_gamma_cm-1": [85, 85, 96, 107, 107, 108, 122, 122, 124, 124, 127, 131, 166, 167, 167, 177, 177, 190, 208, 217, 217, 218, 218, 253, 276, 276, 284, 286, 286, 288, 304, 304, 310, 310, 326, 338, 338, 364, 365, 395, 396, 409, 409, 439, 480, 480, 502, 502, 514, 531, 531, 584, 584, 759], "frequencies_at_zone_boundary_cm-1": {"q = (1/2, 0, 1/2)": [61, 65, 70, 70, 81, 88, 94, 105, 114, 116, 117, 122, 127, 132, 137, 144, 162, 178, 179, 182, 187, 204, 209, 213, 215, 227, 261, 268, 271, 281, 282, 286, 292, 304, 308, 322, 335, 339, 356, 361, 385, 391, 395, 397, 412, 422, 465, 478, 485, 496, 513, 527, 551, 567, 596, 617, 759], "q = (0, 1/2, 1)": [66, 68, 77, 84, 89, 94, 94, 103, 107, 118, 119, 122, 125, 128, 132, 146, 153, 172, 176, 181, 187, 196, 200, 211, 218, 242, 257, 268, 271, 278, 278, 289, 289, 305, 318, 326, 330, 334, 343, 352, 380, 392, 401, 408, 411, 429, 472, 473, 484, 485, 520, 545, 560, 561, 579, 629, 759], "q = (0, 0, 3/2) ≡ (0, 1, 1/2)": [74, 74, 93, 95, 95, 98, 98, 100, 106, 114, 114, 119, 119, 119, 130, 130, 149, 170, 170, 180, 189, 199, 209, 209, 217, 217, 265, 265, 272, 272, 278, 286, 289, 306, 306, 337, 348, 348, 350, 357, 357, 359, 403, 403, 445, 467, 468, 469, 469, 487, 487, 539, 577, 577, 603, 603, 758]}, "dispersion_cm-1": {"(ζ, 0, 0)": {"ζ = 0": [0, 0, 0, 85, 85, 96, 107, 108, 109, 122, 124, 124, 127, 131, 146, 166, 167, 176, 177, 177, 190, 208, 217, 217, 219, 219, 253, 276, 284, 285, 285, 288, 292, 304, 310, 310, 326, 335, 338, 364, 365, 395, 396, 409, 409, 439, 457, 480, 502, 502, 507, 514, 531, 584, 584, 634, 759], "ζ = 3/4*": [65, 69, 78, 82, 84, 90, 96, 102, 113, 115, 119, 121, 124, 129, 139, 148, 155, 165, 174, 178, 188, 197, 199, 208, 230, 243, 260, 265, 272, 276, 283, 284, 294, 302, 315, 320, 334, 341, 347, 353, 376, 379, 404, 406, 415, 434, 466, 476, 487, 490, 516, 538, 552, 567, 593, 620, 760], "ζ = 3/2": [66, 68, 77, 84, 89, 94, 94, 103, 107, 118, 119, 122, 125, 128, 132, 146, 153, 172, 176, 181, 187, 196, 200, 211, 218, 242, 257, 268, 271, 278, 278, 289, 289, 305, 318, 326, 330, 334, 343, 352, 380, 392, 401, 408, 411, 429, 472, 473, 484, 485, 520, 545, 560, 561, 579, 629, 759]}, "(ζ, ζ, 0)": {"ζ = 0": [0, 0, 0, 85, 85, 96, 107, 108, 109, 122, 124, 124, 127, 131, 146, 166, 167, 176, 177, 177, 190, 208, 217, 217, 219, 219, 253, 276, 284, 285, 285, 288, 292, 304, 310, 310, 326, 335, 338, 364, 365, 395, 396, 409, 409, 439, 457, 480, 502, 502, 507, 514, 531, 584, 584, 634, 759], "ζ = 1/3*": [52, 56, 79, 84, 90, 97, 99, 103, 105, 112, 117, 122, 123, 132, 134, 150, 155, 173, 179, 183, 190, 194, 203, 215, 220, 239, 258, 267, 269, 277, 280, 287, 293, 302, 311, 326, 330, 342, 347, 355, 388, 392, 393, 406, 410, 423, 465, 481, 483, 489, 518, 541, 546, 574, 580, 629, 761], "ζ = 1/2": [66, 68, 77, 84, 89, 94, 94, 103, 107, 118, 119, 122, 125, 128, 132, 146, 153, 172, 176, 181, 187, 196, 200, 211, 218, 242, 257, 268, 271, 278, 278, 289, 289, 305, 318, 326, 330, 334, 343, 352, 380, 392, 401, 408, 411, 429, 472, 473, 484, 485, 520, 545, 560, 561, 579, 629, 759]}, "(0, 0, ζ)": {"ζ = 0": [0, 0, 0, 85, 85, 96, 107, 107, 108, 122, 122, 124, 124, 127, 138, 166, 167, 167, 177, 177, 190, 208, 217, 217, 219, 219, 274, 276, 276, 285, 285, 288, 304, 304, 310, 310, 321, 338, 338, 364, 365, 382, 395, 409, 409, 439, 480, 480, 487, 502, 502, 531, 531, 584, 584, 604, 759], "ζ = 3/4*": [61, 61, 79, 81, 81, 87, 92, 92, 115, 115, 122, 127, 127, 134, 140, 155, 159, 159, 177, 177, 187, 201, 201, 206, 235, 235, 266, 266, 273, 280, 280, 285, 308, 308, 310, 325, 325, 336, 347, 358, 358, 384, 405, 408, 408, 438, 470, 470, 495, 495, 504, 549, 549, 559, 603, 603, 756], "ζ = 3/2": [74, 74, 93, 95, 95, 98, 98, 100, 106, 114, 114, 119, 119, 119, 130, 130, 149, 170, 170, 180, 189, 199, 209, 209, 217, 217, 265, 265, 272, 272, 278, 286, 289, 306, 306, 337, 348, 348, 350, 357, 357, 359, 403, 403, 445, 467, 468, 469, 469, 487, 487, 539, 577, 577, 603, 603, 758]}}, "density_of_states": {"bin_width_cm-1": 40, "percent_of_modes": [0, 5, 14, 10, 9, 7, 7, 9, 8, 5, 6, 4, 5, 3, 4, 2, 0, 0, 1, 0]}, "mean_frequency_cm-1": 286, "mean_frequency_by_element_cm-1": {"La": 139, "W": 175, "O": 369}, "debye_temperature_of_the_mean_frequency_K": 549, "widest_gap_cm-1": 121, "branch_groups": [{"branches": 26, "range_cm-1": [0, 244], "kinetic_energy_percent": {"La": 66, "O": 26}}, {"branches": 30, "range_cm-1": [253, 634], "kinetic_energy_percent": {"O": 94}}, {"branches": 1, "range_cm-1": [755, 761], "kinetic_energy_percent": {"O": 100}}], "zero_point_energy_meV_per_atom": 53.3, "vibrational_free_energy_meV_per_atom": {"50 K": 53, "100 K": 51, "200 K": 39, "298 K": 18, "600 K": -84, "1000 K": -277}, "vibrational_entropy_J_per_K_mol_atoms": {"50 K": 2.0, "100 K": 6.8, "200 K": 16.4, "298 K": 24.0, "600 K": 39.8, "1000 K": 52.1}, "isochoric_heat_capacity_J_per_K_mol_atoms": {"50 K": 4.2, "100 K": 10.1, "200 K": 17.5, "298 K": 20.7, "600 K": 23.7, "1000 K": 24.5}, "isochoric_specific_heat_at_298_K_J_per_g_K": 0.326, "mean_on_site_force_constant_N_per_m": {"La": 201, "W": 490, "O": 149}, "rms_displacement_along_one_axis_at_298_K_Å": {"La": 0.072, "W": 0.061, "O": 0.089}, "rms_displacement_along_one_axis_at_0_K_Å": {"La": 0.033, "W": 0.027, "O": 0.059}, "rms_displacement_by_axis_at_298_K_Å": {"La": {"c": 0.071, "perpendicular to c": 0.073}, "W": {"c": 0.061, "perpendicular to c": 0.061}, "O": {"c": 0.087, "perpendicular to c": 0.089}}}, "measured": ["Measured on La6WO12 (phase not stated): standard entropy 472 J/(mol K), or 24.84 J/(K·mol of atoms).", "Measured on La6WO12 (phase not stated): standard entropy 472 J/(mol K)."], "structure": {"cell": {"a": 10.305, "c": 9.935}, "sites": [["La", "18f", 0.0477, 0.7916, 0.6487], ["W", "3a", 0, 0, 0], ["O", "18f", 0.0372, 0.8095, 0.4045], ["O", "18f", 0.04, 0.8649, 0.8937]], "relaxed_in": "r²SCAN", "starting_structure": "a calculated one from the Alexandria database"}, "ground_state": {"method": "r²SCAN", "program": "dft", "energy_above_hull_meV_per_atom": 0, "magnetic_order": "none"}, "notes_on_the_results": {"notes": ["The optical frequencies at Γ are without the shift of the longitudinal modes, which takes none above the highest.", "The zone's boundary is listed only where a wave doubles the cell. The softest mode there has 66% of its kinetic energy on La and 24% on W, and moves the atoms mostly perpendicular to c. La moves furthest."]}, "run_times": {"this_property": ["r²SCAN single point (19 atoms, 4×4×4 k-mesh): 19 s on 4 vCPUs (AMD EPYC).", "r²SCAN single point, 91 runs: from 12 s (19 atoms, 4×4×4 k-mesh) to 41 s (38 atoms, 32 k-points) on 16 vCPUs, summing to 40 min.", "r²SCAN DFPT permittivity and Born charges with their ground state (19 atoms, 54 k-points, further k-points of its own for the field's response): 17 s on 16 vCPUs (AMD EPYC).", "phonopy, phonon spectrum and thermal properties from given force constants (19 atoms): 6 s on 4 vCPUs (Intel Xeon).", "phonopy, phonon density of states from given force constants (19 atoms): 2 s on 4 vCPUs (Intel Xeon).", "phonopy, phonon dispersion from given force constants (19 atoms): 2 s on 4 vCPUs (Intel Xeon).", "Together these used 11 vCPU-hours."]}}